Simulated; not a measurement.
{"formula": "Y4NiTe2Se", "space_group": "P2/m", "property": "relaxed structure and formation energy", "method": {"name": "r²SCAN+rVV10", "program": "dft"}, "notes": ["A learned potential took the relaxation's first steps, and DFT finished it. No distortion of lower symmetry was looked for, except any that an order of spins or orbitals brings, so the crystal may be unstable against one.", "The values with spin–orbit coupling rest on a further run, with no atom moved. All the others leave it out.", "The hull is built from a list of measured and predicted phases of these elements, in the same method. Most of those were relaxed by a learned potential and then loosely by DFT, which in a few left the potential's cell as it was.", "In our tests the cohesive energies of 22 transition metals missed by 0.4 eV per atom on average, and a compound carries its elements' errors in proportion.", "The states at the Fermi level are averaged over about 0.1 eV.", "A label such as Y1 counts that element's sites, in the structure's order.", "Our list of phases has no other structure of this formula, so none was compared."], "values": {"formation_energy_eV_per_atom": -1.388, "energy_above_hull_meV_per_atom": 47, "cohesive_energy_eV_per_atom": 5.14, "band_gap_eV": 0.0, "states_at_fermi_level_per_eV_per_atom": 0.51, "unenhanced_sommerfeld_coefficient_mJ_per_K2_per_mol_of_atoms": 1.2, "density_g_per_cm3": 5.95, "volume_Å3_per_atom": 26.12, "magnetic_order": "none", "formation_energy_with_spin_orbit_eV_per_atom": -1.383, "band_gap_with_spin_orbit_eV": 0.0, "states_at_fermi_level_with_spin_orbit_per_eV_per_atom": 0.51, "dimensions_of_bonding": 3, "is_polar": false, "nearest_neighbours_Å": {"Y–Ni": 2.72, "Y–Se": 2.88, "Y–Te": 3.05}, "neighbours": {"Y1": "1 Ni at 2.81 Å, 2 Se at 2.88 Å and 3 Te (2 at 3.05 and 1 at 3.18 Å)", "Y2": "2 Ni at 2.72 Å, 1 Se at 2.95 Å, 3 Te (1 at 3.08 and 2 at 3.22 Å) and 1 Y at 3.62 Å", "Ni": "6 Y (4 at 2.72 and 2 at 2.81 Å) [octahedron, angles 84 to 96°]", "Te1": "6 Y (4 at 3.05 and 2 at 3.08 Å)", "Te2": "6 Y (2 at 3.18 and 4 at 3.22 Å)", "Se": "6 Y (4 at 2.88 and 2 at 2.95 Å)"}, "lowest_mixture_of_other_formulas": [{"formula": "Y6NiTe5", "space_group": "C2/m", "share_of_atoms": 0.6, "formation_energy_eV_per_atom": -1.422, "structure_is_by_analogy": true}, {"formula": "Y6NiSe5", "space_group": "C2/m", "share_of_atoms": 0.3, "formation_energy_eV_per_atom": -1.818, "structure_is_from": "Alexandria"}, {"formula": "YNi", "space_group": "Pnma", "share_of_atoms": 0.1, "formation_energy_eV_per_atom": -0.363, "structure_is_from": "the Materials Project"}], "energy_above_that_mixture_meV_per_atom": 47}, "structure": {"cell": {"a": 7.327, "b": 4.052, "c": 7.42, "beta": 108.48}, "sites": [["Y", "2m", 0.2477, 0, 0.7788], ["Y", "2n", 0.215, 0.5, 0.2047], ["Ni", "1a", 0, 0, 0], ["Te", "1f", 0, 0.5, 0.5], ["Te", "1g", 0.5, 0, 0.5], ["Se", "1e", 0.5, 0.5, 0]], "relaxed_in": "r²SCAN+rVV10", "before_relaxation": {"source": "a calculated one from the Alexandria database", "space_group": "P2/m", "cell": {"a": 7.366, "b": 4.085, "c": 7.46, "beta": 108.33}, "sites": [["Y", "2m", 0.2478, 0, 0.7794], ["Y", "2n", 0.217, 0.5, 0.2062], ["Ni", "1a", 0, 0, 0], ["Te", "1f", 0, 0.5, 0.5], ["Te", "1g", 0.5, 0, 0.5], ["Se", "1e", 0.5, 0.5, 0]]}}, "notes_on_the_results": {"notes": ["Through its 3 Te and 2 Se, Y1 shares edges with 8 Y, and corners with 9 Y (Y–Se/Te–Y 81 to 180°). Through its 3 Te and 1 Se, Y2 shares edges with 5 Y, and corners with 10 Y (Y–Se/Te–Y 78 to 180°). That count leaves out Ni.", "The formation energy is relative to hcp Y (ferromagnetic in r²SCAN+rVV10, unlike the real metal; the moments lower that metal by about 40 meV per Y atom), ferromagnetic fcc Ni, trigonal Te and trigonal Se.", "No lower state came from starting with parallel or opposed spins."], "on_the_method": {"known_error": "On compounds with a large volume per atom in our tests, it missed measured formation enthalpies by 0.06 eV per atom and volumes by 1.7% on average. Its competing phases and elements may have used any of our builds. Put on one zero, their energies agreed within 0.13 meV per atom in nine of ten, but about one magnetic run in fifty ended in another state."}}, "run_times": {"relaxation_and_ground_state": ["The learned potential PET-OMat, first guess at the structure, which DFT may not use (8 atoms): 10 s on 4 vCPUs (AMD EPYC).", "r²SCAN+rVV10 single point, 3 runs (8 atoms): from 11 s (144 k-points, light settings) to 26 s (50 k-points, spin-polarised) on 4 vCPUs (AMD EPYC), summing to 50 s.", "r²SCAN+rVV10 single point, 9 runs: from 10 s (8 atoms, 144 k-points, spin-polarised, light settings) to 22 s (16 atoms, 80 k-points, spin-polarised, light settings) on 16 vCPUs (AMD EPYC), summing to 2.0 min.", "r²SCAN+rVV10 relaxation (8 atoms, 200 k-points, 6 steps): 17 s on 16 vCPUs (AMD EPYC).", "r²SCAN+rVV10 single point with band energies (8 atoms, 240 k-points, bands at 280 k-points): 12 s on 16 vCPUs (AMD EPYC).", "r²SCAN+rVV10 single point with density of states (8 atoms, 96 k-points, 768-point k-mesh for the density of states): 15 s on 16 vCPUs (AMD EPYC).", "r²SCAN+rVV10+SOC single point with density of states (8 atoms, 96 k-points, 768-point k-mesh for the density of states): 34 s on 16 vCPUs (AMD EPYC).", "Together these used 57 vCPU-minutes."]}}